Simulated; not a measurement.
{"formula": "KTiBr3", "space_group": "P1", "property": "effective masses", "method": {"name": "r²SCAN+U+rVV10 without spin–orbit coupling or phonons, as the bare bands' conductivity masses, averaged over each edge's carriers at 300 K", "program": "The DFT code and BoltzTraP2 26.3.1"}, "notes": ["A carrier's mass is the harmonic mean over directions.", "The distance to the next band is the least at one k-point, among the states within 0.1 eV of the edge.", "A density-of-states mass is that of one band with both spins which would hold as many carriers.", "The moments are held in their order, which a real crystal may have lost at 300 K. Another order, even of nearly the same energy, can halve or double a heavy mass.", "Values are capped at 50 mₑ. A heavier mass is only rough, and the interpolation's noise can make it far too light.", "These masses can depend strongly on the U, and with the same U two codes differed by a quarter in one of our tests. Real carriers in such a crystal may hop as small polarons, which are left out.", "Coordinates of k are in the reciprocal axes of the conventional cell.", "The remaining notes are on the crystal's structure and ground state.", "In our tests on five chlorides and bromides, the gap in r²SCAN with a U was up to 1.5 eV too narrow.", "r²SCAN+U+rVV10 can choose the wrong magnetic order, or give one to a crystal that really has none.", "With a U, an order of the d orbitals can distort a crystal far more than it really does."], "caution": "Some of these results are doubtful; see the notes after them.", "structure": {"cell": {"a": 6.526, "b": 12.652, "c": 12.676, "alpha": 60.14, "beta": 89.93, "gamma": 89.94}, "sites": [["K", "1a", 0, 0, 0], ["K", "1a", 0.0006, 0.3114, 0.3479], ["K", "1a", 0.0021, 0.6487, 0.663], ["K", "1a", 0.4991, 0.6407, 0.34], ["K", "1a", 0.5006, 0.3283, 0.9923], ["K", "1a", 0.5034, 0.9918, 0.677], ["Ti", "1a", 0.138, 0.9854, 0.3363], ["Ti", "1a", 0.1387, 0.6534, 0.0031], ["Ti", "1a", 0.336, 0.3197, 0.6704], ["Ti", "1a", 0.6371, 0.653, 0.0041], ["Ti", "1a", 0.6396, 0.9861, 0.3361], ["Ti", "1a", 0.836, 0.3201, 0.6704], ["Br", "1a", 0.0844, 0.4969, 0.5077], ["Br", "1a", 0.0869, 0.1573, 0.6555], ["Br", "1a", 0.0895, 0.3073, 0.8466], ["Br", "1a", 0.3843, 0.4659, 0.1516], ["Br", "1a", 0.3859, 0.7982, 0.4775], ["Br", "1a", 0.3881, 0.6934, 0.8162], ["Br", "1a", 0.389, 0.0338, 0.1484], ["Br", "1a", 0.3889, 0.8008, 0.0442], ["Br", "1a", 0.3897, 0.1266, 0.384], ["Br", "1a", 0.585, 0.333, 0.4938], ["Br", "1a", 0.5862, 0.4831, 0.6842], ["Br", "1a", 0.5895, 0.1427, 0.8325], ["Br", "1a", 0.885, 0.5131, 0.9551], ["Br", "1a", 0.8852, 0.8386, 0.2952], ["Br", "1a", 0.8872, 0.6056, 0.1913], ["Br", "1a", 0.8881, 0.947, 0.5232], ["Br", "1a", 0.8897, 0.8411, 0.8627], ["Br", "1a", 0.8907, 0.1732, 0.188]], "relaxed_in": "r²SCAN+U+rVV10 (U = 1.4 eV on Ti)", "starting_structure": "a calculated one from the Materials Project"}, "values": {"electron_mass_mₑ": "over 50", "electron_masses_by_direction_mₑ": {"along a": 27, "at 4° from b": "over 50", "at 4° from the normal to the ab plane": "over 50"}, "electron_density_of_states_mass_mₑ": 13, "effective_density_of_conduction_states_at_300_K_per_cm3": 1.1e+21, "conduction_bottom_at": "zone-boundary point k = (0.5, 0.5, 0.5)", "distance_to_the_next_conduction_band_of_its_spin_eV": 0.18, "distance_to_the_conduction_bottom_of_the_other_spin_eV": 0.0, "hole_mass_mₑ": 9.2, "hole_masses_by_direction_mₑ": {"along a": 3.1, "at 20° from the normal to the ab plane": "over 50", "at 20° from b": "over 50"}, "hole_density_of_states_mass_mₑ": 13, "effective_density_of_valence_states_at_300_K_per_cm3": 1.2e+21, "valence_top_at": "Γ", "distance_to_the_next_valence_band_of_its_spin_eV": 0.0, "distance_to_the_valence_top_of_the_other_spin_eV": 0.0}, "ground_state": {"method": "r²SCAN+U+rVV10", "program": "dft", "energy_above_hull_meV_per_atom": 0, "magnetic_order": "ferrimagnetic"}, "notes_on_the_results": {"notes": ["Electrons, whose edge lies at the zone-boundary point k = (0.5, 0.5, 0.5): 27.0 mₑ along a, 2600 at 4° from b and 5600 at 4° from the normal to the ab plane, with a harmonic mean of 80. Their density-of-states mass, that of one band with both spins which would hold as many carriers as all their valleys do, is 12.5 mₑ. At the edge's own wavevector, the next band of its spin lies 0.20 eV higher. Among the states within 0.1 eV of the edge, that vertical distance falls to about 0.18 eV. The other spin's edge lies at about the same level.", "Holes, whose edge lies at Γ: 3.12 mₑ along a, 280 at 20° from the normal to the ab plane and 450 at 20° from b, with a harmonic mean of 9.19. Their density-of-states mass, that of one band with both spins which would hold as many carriers as all their valleys do, is 13.1 mₑ. At the edge's own wavevector, the next band of its spin lies 0.01 eV lower. Among the states within 0.1 eV of the edge, that vertical distance falls to zero. The other spin's edge lies at about the same level.", "HSE06 puts the conduction bottom at zone-boundary point k = (0.5, 0, 0.5), so the electrons' masses may differ from these.", "HSE06 puts the valence top at zone-boundary point k = (0.5, 0, 0.5), so the holes' masses may differ from these.", "The remaining notes are on the crystal's structure and ground state.", "The crystal's relaxation moved far from the starting structure.", "The crystal's structure is within 0.1 Å of space group P6_3.", "The crystal's relaxation began in space group P6_3 with 30 atoms in the primitive cell, and didn't keep that symmetry.", "Its opposed Ti moments are equal, as in an antiferromagnet, and it counts as ferrimagnetic only because no symmetry relates their sites."], "on_the_method": {"known_error": "We have no test on magnets or on bands as narrow as its electrons' and holes', whose masses depend strongly on the functional and the U, and whose real carriers often hop as small polarons."}}, "run_times": {"this_property": ["r²SCAN+U+rVV10 single point with band energies, 5 runs (30 atoms, 48 k-points, spin-polarised): from 77 s (bands at 1 k-point) to 11 min (bands at 320 k-points) on 16 vCPUs (AMD EPYC), summing to 32 min.", "BoltzTraP2, band interpolation and Boltzmann transport (30 atoms, 18 bands, 285 irreducible k-points): 5 s on 4 vCPUs (AMD EPYC).", "Together these used 8.5 vCPU-hours."]}}